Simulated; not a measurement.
{"formula": "CdS", "space_group": "P6_3mc", "property": "point defect", "of": {"defect": "Li on Cd's site", "site": ["Cd", "2b", "1/3", "2/3", 0.2502]}, "method": {"name": "DD-RSH-CAM supercell at one k-point, with the atoms held where r²SCAN+rVV10 left them after a search in PBEsol, and corrected for its size", "program": "VASP 6.6.1, with our DFT code for the band gap and the permittivities, and pydefect 0.10.1 for the correction", "known_error": "Four deep acceptors' levels were 0.4 to 1.2 eV deeper than measured."}, "notes": ["Charges from +1 to −1 were calculated, in a supercell of 56 atoms whose images lie 11.0 Å apart. There, at one mean-value k-point, away from Γ, VASP relaxed eleven defect structures with PBEsol, and then, with r²SCAN+rVV10, the best at each charge that the defect held. A relaxation stops, often at its first step in the second functional, once it is predicted to gain under 4 meV more in the first or 8 meV in the second, and that gain is counted. One that runs out of steps may have up to 50 meV left. The size correction (after Kumagai and Oba) uses a static permittivity of 8.7 to 9.0 by axis. Of two sites it is on the one that is lowest at a charge of −1, by 0.00 eV in PBEsol. Its other charges were started only there, and on another site its levels may differ.", "VASP then ran DD-RSH-CAM on four of the defect's structures and on the perfect cell, with the atoms held. Those are the states that were stable in r²SCAN or might become so, and the hybrid hasn't tested any other charge. The valence-band top is the perfect cell's highest level, moved by r²SCAN's step from its k-point to the true top, and the gap of 2.8 eV is DD-RSH-CAM's by our DFT code. DD-RSH-CAM's share of exact exchange falls from 100% at short range to 18% at long range, which is the inverse of the crystal's electronic permittivity, and is half way between at 0.4 Å.", "This Li has no valence electron left to give once the defect's charge is −1, so at +1 the further holes are on the host's atoms. Only the nearest neighbours are listed, so longer bonds may be left out.", "The remaining notes are on the crystal's structure and ground state.", "A crystal with this formula and space group has been made, but this one began from another, predicted structure, and needn't have the same arrangement of atoms.", "The gap in r²SCAN+rVV10 is typically 20 to 30% too narrow, by our tests."], "structure": {"cell": {"a": 4.141, "c": 13.489}, "sites": [["Cd", "2a", 0, 0, 0], ["Cd", "2b", "1/3", "2/3", 0.2502], ["S", "2a", 0, 0, 0.188], ["S", "2b", "1/3", "2/3", 0.4382]], "relaxed_in": "r²SCAN+rVV10", "starting_structure": "a calculated one from the Alexandria database"}, "values": {"host_band_gap_eV": 2.77, "stable_charges": [1, -1], "transition_levels": [{"charges": "+1/-1", "above_valence_band_eV": 0.82, "below_conduction_band_eV": 1.96}]}, "ground_state": {"method": "r²SCAN+rVV10", "program": "our DFT code", "energy_above_hull_meV_per_atom": 0, "magnetic_order": "none"}, "notes_on_the_results": {"notes": ["As the Fermi level rises through the gap, the defect's charge goes from +1 to −1. (+1/−1) lies 0.82 eV above the valence-band top and 1.96 eV below the conduction-band bottom. It takes more than one electron at once (negative U), and there the charge 0 lies 0.37 eV higher.", "Counting from the valence-band top, the study from r²SCAN+rVV10's energies, in HSE06's gap of 2.2 eV, has (+1/−1) at 0.22 eV. That puts (+1/−1) 1.96 eV below HSE06's conduction-band bottom.", "At a charge of −1, it has 4 S at 2.44 Å, where Cd had 4 S at 2.53 Å. At a charge of +1, it has 4 S at 2.30 to 2.42 Å, where Cd had 4 S at 2.53 Å, and lies 0.4 Å off the site, and 2 S atoms have moved 1.0 to 1.1 Å off their sites, and two S have formed a bond of 2.11 Å."]}, "run_times": {"this_property": ["Our DFT code, r²SCAN DFPT permittivity and Born charges with their ground state (8 atoms, 98 k-points, 300-point k-mesh for the density and further k-points of its own for the field's response): 57 s on 4 vCPUs (AMD EPYC).", "Our DFT code, RPA@r²SCAN dielectric matrix at one q-point with its ground state (8 atoms, 4 k-points, 836 empty bands, 150 eV screening cutoff): 11 s on 16 vCPUs (AMD EPYC).", "Our DFT code, DD-RSH-CAM single point (8 atoms, 72 k-points): 35 s on 16 vCPUs (AMD EPYC).", "Our DFT code, r²SCAN single point, 2 runs (8 atoms): 5 s (72 k-points) and 13 s (243 k-points) on 4 vCPUs (AMD EPYC).", "Our DFT code, r²SCAN single point with band energies, 3 runs (8 atoms): from 8 s (72 k-points, bands at 46 k-points) to 10 s (147 k-points, bands at 4 k-points) on 4 vCPUs (AMD EPYC), summing to 27 s.", "Our DFT code, HSE06 single point (8 atoms, 72 k-points): 27 s on 16 vCPUs (AMD EPYC).", "Our DFT code, r²SCAN DFPT Γ-point phonons, permittivity and Born charges with their ground state (8 atoms, 98 k-points, 300-point k-mesh for the density and further k-points of its own for the field's response): 65 s on 16 vCPUs (AMD EPYC).", "pydefect, finite-size charge corrections, 16 runs: 2 to 4 s each on 4 vCPUs, summing to 36 s.", "Its runs, timed or not, include those on the perfect crystal, and the semilocal search for the defect's structures."]}}